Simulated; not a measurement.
{"formula": "MgTa2O6", "space_group": "P321", "property": "band gap under pressure", "method": {"name": "r²SCAN, from cells of slightly less and more volume with the shape and atoms relaxed, at 0 K", "program": "dft", "known_error": "In our tests of r²SCAN on nine mostly stiff crystals without moments, the gap's dE/d ln V was on average 1.0 eV from the measured one and its dE/dP 7 meV per GPa, though a soft crystal's error per GPa can be many times that."}, "notes": ["The slopes leave out spin–orbit coupling, which can change them.", "The remaining notes are on the crystal's structure and ground state.", "In a wide-gap oxide of Ti, V, Nb, Ta, Mo or W, the gap in r²SCAN is typically 0 to 15% below the measured edge of absorption, by our tests."], "values": {"gap_slope_with_pressure_meV_per_GPa": 12.6, "gap_slope_with_log_volume_eV": -2.61, "least_direct_gap_slope_with_log_volume_eV": -2.49, "hydrostatic_bulk_modulus_GPa": 208}, "measured": ["Measured on MgTa2O6 (P42/mnm): bulk modulus 205.8 GPa (powder, high-pressure synchrotron X-ray diffraction)."], "structure": {"cell": {"a": 8.681, "c": 4.549}, "sites": [["Mg", "1a", 0, 0, 0], ["Mg", "2d", "1/3", "2/3", 0.4937], ["Ta", "3e", 0.636, 0, 0], ["Ta", "3f", 0.301, 0, 0.5], ["O", "6g", 0.1017, 0.5414, 0.7379], ["O", "6g", 0.1095, 0.8793, 0.7647], ["O", "6g", 0.2109, 0.779, 0.2584]], "relaxed_in": "r²SCAN", "starting_structure": "a calculated one from the Alexandria database"}, "ground_state": {"method": "r²SCAN", "program": "dft", "energy_above_hull_meV_per_atom": 20, "band_gap_eV": 4.05, "band_gap_with_spin_orbit_eV": 4.03, "magnetic_order": "none"}, "notes_on_the_results": {"notes": ["With 2% less and more volume (steps of 0.02 in ln V), and the shape and atoms relaxed, the pressure changes by +4.33 and −3.98 GPa, which is a bulk modulus of 208 GPa. Each 1% of volume changes a by 0.36% and c by 0.28%.", "The r²SCAN gap changes by +54 meV when squeezed and by −51 meV when stretched, so dE/d ln V is −2.61 eV and dE/dP is 12.6 meV per GPa.", "The least direct gap changes by +51 meV when squeezed and by −49 meV when stretched, so its dE/d ln V is −2.49 eV and its dE/dP is 12.0 meV per GPa.", "The remaining notes are on the crystal's structure and ground state.", "The crystal lies 20 meV per atom above another structure of this formula, one built by analogy with a form of CdTa₂O₆, in space group Pbcn.", "Another structure of this formula, a measured one (COD 2002433) in space group P4_2/mnm, lies 14 meV per atom below the crystal."]}, "run_times": {"this_property": ["r²SCAN relaxation in a fixed cell, 5 runs (27 atoms, 180 k-points): from 17 s (1 step) to 47 s (5 steps) on 16 vCPUs (AMD EPYC), summing to 2.5 min.", "r²SCAN single point with band energies, 3 runs (27 atoms, 36 k-points, bands at 28 k-points): 10 to 14 s each on 16 vCPUs (AMD EPYC), summing to 36 s.", "Together these used 49 vCPU-minutes."]}}